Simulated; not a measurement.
{"formula": "Ni2HfGeO6", "space_group": "R3", "property": "effective masses", "method": {"name": "r²SCAN+U without spin–orbit coupling or phonons, as the bare bands' conductivity masses, averaged over each edge's carriers at 300 K", "program": "The DFT code and BoltzTraP2 26.3.1"}, "notes": ["A carrier's mass is the harmonic mean over directions.", "The distance to the next band is the least at one k-point, among the states within 0.1 eV of the edge.", "A density-of-states mass is that of one band with both spins which would hold as many carriers.", "The moments are held in their order, which a real crystal may have lost at 300 K. Another order, even of nearly the same energy, can halve or double a heavy mass.", "These masses can depend strongly on the U, and with the same U two codes differed by a quarter in one of our tests. Real carriers in such a crystal may hop as small polarons, which are left out.", "Coordinates of k are in the reciprocal axes of the conventional cell.", "The remaining notes are on the crystal's structure and ground state.", "In our tests on oxides of divalent Mn or Ni, the gap in r²SCAN with a U was mostly too narrow, by up to 1.8 eV.", "r²SCAN+U can choose the wrong magnetic order, or give one to a crystal that really has none."], "caution": "Some of these results are doubtful; see the notes after them.", "values": {"electron_mass_mₑ": 8.9, "electron_masses_by_direction_mₑ": {"in the ab plane": 10, "along c": 6.9}, "electron_density_of_states_mass_mₑ": 13, "effective_density_of_conduction_states_at_300_K_per_cm3": 1.1e+21, "conduction_bottom_at": "near k = (0.12, 0.25, 0.88)", "distance_to_the_next_conduction_band_of_its_spin_eV": 0.03, "distance_to_the_conduction_bottom_of_the_other_spin_eV": 0.15, "hole_mass_mₑ": 5.3, "hole_masses_by_direction_mₑ": {"in the ab plane": 7.3, "along c": 3.4}, "hole_density_of_states_mass_mₑ": 11, "effective_density_of_valence_states_at_300_K_per_cm3": 9e+20, "valence_top_at": "near k = (0, 0, 0.15)", "distance_to_the_next_valence_band_of_its_spin_eV": 0.0, "distance_to_the_valence_top_of_the_other_spin_eV": 0.1}, "structure": {"cell": {"a": 5.088, "c": 13.811}, "sites": [["Ni", "3a", 0, 0, 0], ["Ni", "3a", 0, 0, 0.4951], ["Hf", "3a", 0, 0, 0.2031], ["Ge", "3a", 0, 0, 0.6987], ["O", "9b", 0.0331, 0.335, 0.7646], ["O", "9b", 0.0464, 0.6756, 0.272]], "relaxed_in": "r²SCAN+U (U = 2.4 eV on Ni)", "starting_structure": "a calculated one from the Alexandria database"}, "ground_state": {"method": "r²SCAN+U", "program": "dft", "energy_above_hull_meV_per_atom": 88, "magnetic_order": "ferrimagnetic"}, "notes_on_the_results": {"notes": ["HSE06 puts the conduction bottom at zone-boundary point k = (0, 0.5, 1), so the electrons' masses may differ from these.", "The remaining notes are on the crystal's structure and ground state.", "Its opposed Ni moments are equal, as in an antiferromagnet, and it counts as ferrimagnetic only because no symmetry relates their sites."], "on_the_method": {"known_error": "We have no test on magnets or on bands as narrow as its electrons' and holes', whose masses depend strongly on the functional and the U, and whose real carriers often hop as small polarons."}}, "run_times": {"this_property": ["r²SCAN+U single point with band energies, 6 runs (10 atoms, 8×8×8 k-mesh, spin-polarised): from 12 s (bands at 15 k-points) to 37 s (bands at 320 k-points) on 16 vCPUs (AMD EPYC), summing to 2.3 min.", "BoltzTraP2, band interpolation and Boltzmann transport (10 atoms, 9 bands, 359 irreducible k-points): 14 s on 4 vCPUs (AMD EPYC).", "Together these used 37 vCPU-minutes."]}}